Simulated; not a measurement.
{"formula": "Dy2O3", "space_group": "Ia-3", "property": "a dopant's or impurity's charge states, levels and formation energy", "of": {"defect": "interstitial Pt"}, "series": ["Guests between the atoms in Dy2O3 (Ia-3)", "Pt between the atoms in different crystals"], "results": {"r²SCAN": {"method": {"name": "r²SCAN supercell at one k-point, searched from several starting structures in PBEsol, corrected for its size, and set against HSE06's band edges, with the energies of the states that are stable or nearly so from a larger supercell of 160 atoms", "program": "VASP 6.6.1 for the supercells and the alignment of the band edges, and our DFT code for the host's permittivities, gap in HSE06 and competing phases, with our own scripts for the search, the relaxations and the size correction", "known_error": "As it's run here, against 10 measured levels of interstitials (all in Si or Ge), this method was 0.08 eV off on average, or 7% of the gap (18% at worst), where guessing mid-gap is 27% off. Any that it didn't find in the gap (2) count as at its edge. That passed our mark. As it's run here, against 33 measured levels of 4d and 5d metals on a site (21 in Si or Ge), this method was 0.18 eV off on average, or 14% of the gap (35% at worst), and mostly too high, where guessing mid-gap is 26% off. Any that it didn't find in the gap (5) count as at its edge. That passed our mark. The tests of the method as it's run here weren't blind: the calculation, and our rules for which values count, were refined after results on those cases had been seen, though nothing was fitted to them. Formation energies were checked only for 8 interstitial 3d metals in Si, and were 0.43 eV (16%) from measured ones on average, and mostly too low.", "formation_energies": "They are VASP's, all lowered by 0.26 eV, which is our DFT code's difference from it on single points at a charge of 0, each with its own elements. That is because VASP's PAW files here are lighter. For these runs in our DFT code, VASP's structures were stretched evenly by 0.67% in length, to its own lattice for this crystal."}, "values": {"host_band_gap_in_HSE06_eV": 5.45, "stable_charges": [4, 3, 2, 0, -2], "further_charges_may_be_stable": true, "transition_levels": [{"charges": "+4/+3", "above_valence_band_eV": 1.42, "below_conduction_band_eV": 4.03}, {"charges": "+3/+2", "above_valence_band_eV": 1.57, "below_conduction_band_eV": 3.88}, {"charges": "+2/0", "above_valence_band_eV": 2.38, "below_conduction_band_eV": 3.07}, {"charges": "0/-2", "above_valence_band_eV": 3.82, "below_conduction_band_eV": 1.63}], "formation_energy_with_fermi_level_at_valence_band_top_eV": {"+4": -3.97, "+3": -2.55, "+2": -0.98, "+1": 1.71, "0": 3.78, "-1": 8.19, "-2": 11.42, "-3": 16.92, "-4": 22.79}, "formation_energy_with_fermi_level_in_mid_gap_eV": 3.78, "growth_for_these_energies": {"favours_the_defect": "most", "chemical_potentials_from_elements_at_0_K_eV": {"Pt": 0.0}, "in_equilibrium_with": ["elemental Pt"]}, "unpaired_electrons": {"+4": 0, "+3": 1, "+2": 0, "0": 0, "-2": 0}, "capture_of_a_carrier": {"charge_before": 2, "captures": "electron", "zero_phonon_line_eV": 2.77, "relaxation_energy_eV": 1.66, "mean_phonon_energy_meV": null, "huang_rhys_factor": null, "classical_barrier_to_nonradiative_capture_eV": null, "emission_peak_if_radiative_eV": 1.11, "emission_width_at_300_K_eV": null}}, "bader_charges": {"method": "Bader's partition of r²SCAN's density in our DFT code, on VASP's structures and spins, in units of e. They are usually much smaller than formal charges. For these runs in our DFT code, VASP's structures were stretched evenly by 0.67% in length, to its own lattice for this crystal.", "by_the_cell's_charge": {"+4": {"guest": 1.28, "nearest_neighbours": [{"element": "O", "count": 6, "mean_charge": -1.21, "in_the_perfect_crystal": -1.44}]}, "+3": {"guest": 0.92, "nearest_neighbours": [{"element": "O", "count": 6, "mean_charge": -1.26, "in_the_perfect_crystal": -1.44}]}, "+2": {"guest": 0.62, "nearest_neighbours": [{"element": "O", "count": 4, "mean_charge": -1.26, "in_the_perfect_crystal": -1.44}]}, "0": {"guest": -0.22, "nearest_neighbours": [{"element": "O", "count": 2, "mean_charge": -1.26, "in_the_perfect_crystal": -1.44}]}, "−2": {"guest": -1.22, "nearest_neighbours": [{"element": "Dy", "count": 4, "mean_charge": 2.06, "in_the_perfect_crystal": 2.16}, {"element": "O", "count": 3, "mean_charge": -1.41, "in_the_perfect_crystal": -1.44}]}}}, "second_code": {"method": "Our DFT code repeated the stable states in r²SCAN as single points on VASP's structures and spins, with its own PAW files and its own energies of the elements. It then searched each for a lower electronic state, with the spin free and the atoms held. The structures, the band edges, any change in a larger supercell and any hydrogen-like estimate are taken from the first calculation, so those aren't checked. For these runs in our DFT code, VASP's structures were stretched evenly by 0.67% in length, to its own lattice for this crystal.", "levels_above_valence_band": {"(+4/+3)": {"VASP_eV": 1.42, "dft_eV": 1.45, "difference_as_percent_of_the_gap": 0.6}, "(+3/+2)": {"VASP_eV": 1.57, "dft_eV": 1.55, "difference_as_percent_of_the_gap": -0.5}, "(+2/0)": {"VASP_eV": 2.38, "dft_eV": 2.35, "difference_as_percent_of_the_gap": -0.5}, "(0/−2)": {"VASP_eV": 3.82, "dft_eV": 3.82, "difference_as_percent_of_the_gap": 0.0}}, "formation_energy_from_the_elements_in_mid_gap": {"VASP_eV": 4.04, "dft_eV": 3.78, "difference_as_percent": -6.4}, "search_by_charge": {"+4": "It found no state more than 0.05 eV lower.", "+3": "It found no state more than 0.05 eV lower.", "+2": "It found no state more than 0.05 eV lower.", "0": "It found no state more than 0.05 eV lower.", "−2": "It found no state more than 0.05 eV lower."}}, "g0w0": {"method": "Our DFT code ran G₀W₀ from r²SCAN, without spin–orbit coupling, on the host's own cell, with a k-mesh of 2×2×2, and on the defect's closed shells, with the supercell's 80 sites and one k-point. A closed shell's quasiparticle gives the level with the atoms held, and our own code corrects that for the cell's size, taking its charge as a point. VASP's energy of the relaxation that follows is added where an electron leaves, and subtracted where one arrives. A level that takes several electrons at once is the mean of its steps. These levels weren't converged in the cell's size or checked against measurements, and a d or f level can depend strongly on the functional from which G₀W₀ starts.", "host's_gap_eV": 5.9, "levels": {"(+4/+3)": {"r²SCAN's_level_as_percent_of_HSE06's_gap": 26, "no_value_in_G₀W₀": "A run gave no result."}, "(+3/+2)": {"r²SCAN's_level_as_percent_of_HSE06's_gap": 29, "G₀W₀'s_level_above_its_valence_band_eV": 1.53, "as_percent_of_its_gap": 26, "steps": [{"from_charge": 2, "to_charge": 3, "G₀W₀'s_level_with_the_atoms_held_eV": 0.55, "r²SCAN's_relaxation_energy_eV": 1.02, "change_in_a_larger_supercell_eV": -0.04}]}, "(+2/0)": {"r²SCAN's_level_as_percent_of_HSE06's_gap": 44, "G₀W₀'s_level_above_its_valence_band_eV": 2.4, "as_percent_of_its_gap": 41, "steps": [{"from_charge": 2, "to_charge": 1, "G₀W₀'s_level_with_the_atoms_held_eV": 4.39, "r²SCAN's_relaxation_energy_eV": 1.66, "change_in_a_larger_supercell_eV": -0.03}, {"from_charge": 0, "to_charge": 1, "G₀W₀'s_level_with_the_atoms_held_eV": 0.94, "r²SCAN's_relaxation_energy_eV": 1.19, "change_in_a_larger_supercell_eV": -0.03}]}, "(0/−2)": {"r²SCAN's_level_as_percent_of_HSE06's_gap": 70, "G₀W₀'s_level_above_its_valence_band_eV": 4.0, "as_percent_of_its_gap": 68, "steps": [{"from_charge": 0, "to_charge": -1, "G₀W₀'s_level_with_the_atoms_held_eV": 6.15, "r²SCAN's_relaxation_energy_eV": 1.5, "change_in_a_larger_supercell_eV": 0.01}, {"from_charge": -2, "to_charge": -1, "G₀W₀'s_level_with_the_atoms_held_eV": 2.2, "r²SCAN's_relaxation_energy_eV": 1.11, "change_in_a_larger_supercell_eV": 0.02}]}}}}, "HSE06": {"method": {"name": "HSE06 supercell at one k-point, with the atoms relaxed from where r²SCAN left them after a search in PBEsol, and corrected for its size, with r²SCAN's changes of energy in a larger supercell of 160 atoms", "program": "Our DFT code, after the semilocal runs in VASP 6.6.1, with our own scripts for the search, the relaxations and the size correction", "known_error": "As it's run here, against 9 measured levels of interstitials (all in Si or Ge), this method was 0.13 eV off on average, or 12% of the gap (28% at worst), where guessing mid-gap is 26% off. Any that it didn't find in the gap (2) count as at its edge. That missed our pass mark, since it lacked over a fifth of the levels. It gave no value for 1 more. As it's run here, against 33 measured levels of 4d and 5d metals on a site (21 in Si or Ge), this method was 0.12 eV off on average, or 10% of the gap (32% at worst), and mostly too high, where guessing mid-gap is 26% off. Any that it didn't find in the gap (6) count as at its edge. That passed our mark. The tests of the method as it's run here weren't blind: the calculation, and our rules for which values count, were refined after results on those cases had been seen, though nothing was fitted to them."}, "values": {"host_band_gap_eV": 5.46, "stable_charges": [4, 3, 2, 0, -2], "further_charges_may_be_stable": true, "transition_levels": [{"charges": "+4/+3", "above_valence_band_eV": 1.42, "below_conduction_band_eV": 4.04}, {"charges": "+3/+2", "above_valence_band_eV": 1.44, "below_conduction_band_eV": 4.03}, {"charges": "+2/0", "above_valence_band_eV": 2.46, "below_conduction_band_eV": 3.0}, {"charges": "0/-2", "above_valence_band_eV": 3.95, "below_conduction_band_eV": 1.51}]}}, "DD-RSH-CAM": {"method": {"name": "DD-RSH-CAM supercell at one k-point, with the atoms relaxed from where r²SCAN left them after a search in PBEsol, and corrected for its size, with r²SCAN's changes of energy in a larger supercell of 160 atoms", "program": "Our DFT code, after the semilocal runs in VASP 6.6.1, with our own scripts for the search, the relaxations and the size correction", "known_error": "As it's run here, against 9 measured levels of interstitials (all in Si or Ge), this method was 0.23 eV off on average, or 20% of the gap (54% at worst), and mostly too high, where guessing mid-gap is 26% off. Any that it didn't find in the gap (2) count as at its edge. That missed our pass mark, since it lacked over a fifth of the levels. It gave no value for 1 more. As it's run here, against 31 measured levels of 4d and 5d metals on a site (21 in Si or Ge), this method was 0.17 eV off on average, or 13% of the gap (32% at worst), and mostly too high, where guessing mid-gap is 25% off. Any that it didn't find in the gap (6) count as at its edge. That passed our mark. It gave no value for 2 more. The tests of the method as it's run here weren't blind: the calculation, and our rules for which values count, were refined after results on those cases had been seen, though nothing was fitted to them."}, "values": {"host_band_gap_eV": 6.73, "stable_charges": [4, 3, 2, 0, -2, -3], "further_charges_may_be_stable": true, "transition_levels": [{"charges": "+4/+3", "above_valence_band_eV": 2.26, "below_conduction_band_eV": 4.47}, {"charges": "+3/+2", "above_valence_band_eV": 2.3, "below_conduction_band_eV": 4.43}, {"charges": "+2/0", "above_valence_band_eV": 3.4, "below_conduction_band_eV": 3.32}, {"charges": "0/-2", "above_valence_band_eV": 4.94, "below_conduction_band_eV": 1.79}, {"charges": "-2/-3", "above_valence_band_eV": 6.5, "below_conduction_band_eV": 0.22}]}}}, "agreement": "The functionals r²SCAN, HSE06 and DD-RSH-CAM agree that this defect can turn positive (a donor level) or negative (an acceptor level), but not on its charges: in r²SCAN and HSE06 it is stable at a charge of +4, +3, +2, 0 and −2; in DD-RSH-CAM at +4, +3, +2, 0, −2 and −3. A level counts here however deep it is, and needn't dope the crystal. Further charges may be stable in each. Of the levels that can be compared, (+4/+3) differs most: r²SCAN, HSE06 and DD-RSH-CAM put it 26%, 26% and 34% of the way up their gaps, and differ by 8% of the gap. These results aren't independent: the hybrids start from r²SCAN's structures and spins, or from each other's, and try no other charge, and r²SCAN takes HSE06's band edges.", "formation_energy_from_the_elements_in_mid_gap": {"about": "The guest comes from its element at 0 K, and any atom that it replaces returns to its own, so no compound limits their chemical potentials. The Fermi level is in the middle of HSE06's gap, and each method has its own lowest charge there. The elements have r²SCAN's structures and magnetic orders in each method, but for weak moments and moves worth under 0.05 eV, and any change that r²SCAN found in a larger supercell is added in each. Unless it's noted otherwise, the r²SCAN and rev-vdW-DF2 values are VASP's, shifted by our DFT code's difference from it on single points in r²SCAN. The HSE06 value comes from the same code and supercells as its levels, with no dispersion forces. The rev-vdW-DF2 value comes from single points in VASP on r²SCAN's structures and spins, at each charge within 0.5 eV of the lowest in r²SCAN. HSE06's and rev-vdW-DF2's formation energies haven't been checked against measurements. The shift of VASP's values is 0.26 eV downwards.", "r²SCAN": {"program": "VASP, shifted towards our DFT code", "charge": 0, "energy_eV": 3.78}, "HSE06": {"no_value": "It isn't settled in this method."}, "rev-vdW-DF2": {"program": "VASP, shifted towards our DFT code", "charge": 0, "energy_eV": 3.77}, "agreement": {"on_the_sign": "they agree", "spread_eV": 0.01, "spread_as_percent_of_the_mean_size": 0}}, "explaining_quantities": {"about": "These are for the first supercell, and the charges that came out stable, except those whose energy is only an estimate. Each functional relaxes from the last one's structure, and stops once it's predicted to gain under 8 meV more (16 in r²SCAN, after its first step), so distances may be a few hundredths of an Å off its own minimum, or still the last one's. One k-point can split bonds that should be equal, by as much as 6% for a soft centre in a narrow gap, and so a splitting of that size doesn't show a real distortion. A guest's move off its site may be false too. Orbitals are Kohn–Sham ones at the supercell's one k-point, which misses the band edges, and count from that functional's own valence-band top with no correction for the cell's charge, so they aren't transition levels. The nearest atoms needn't all be bonded.", "host_band_edges_on_r²SCAN's_structure_with_the_mean_potentials_aligned": {"r²SCAN": {"valence_band_top_eV": 0.0, "conduction_band_bottom_eV": 4.52}, "HSE06": {"valence_band_top_eV": -0.75, "conduction_band_bottom_eV": 4.7}}, "host_static_permittivity_in_r²SCAN_principal_values": [12.7, 12.7, 12.7], "r²SCAN": {"moments_and_shares": "within VASP's atomic spheres", "by_charge": {"+4": {"nearest_atoms_Å": {"O": [2.07, 2.07, 2.07, 2.07, 2.07, 2.07]}, "largest_move_of_a_host_atom_Å": 0.31, "the_cell's_moment_μB": 0, "highest_filled_orbital": {"eV": -0.17, "percent_on_the_guest": 1}, "lowest_empty_orbital": {"eV": 2.47, "percent_on_the_guest": 51}}, "+3": {"no_atom_moved_in_this_functional": true, "nearest_atoms_Å": {"O": [2.08, 2.08, 2.08, 2.08, 2.38, 2.38]}, "largest_move_of_a_host_atom_Å": 0.29, "the_cell's_moment_μB": 1, "moment_on_the_guest_μB": 0.49, "highest_filled_orbital": {"eV": 0.77, "percent_on_the_guest": 44}, "lowest_empty_orbital": {"eV": 2.01, "percent_on_the_guest": 51}}, "+2": {"no_atom_moved_in_this_functional": true, "nearest_atoms_Å": {"O": [2.08, 2.08, 2.08, 2.08]}, "largest_move_of_a_host_atom_Å": 0.29, "the_cell's_moment_μB": 0, "highest_filled_orbital": {"eV": 1.09, "percent_on_the_guest": 45}, "lowest_empty_orbital": {"eV": 3.22, "percent_on_the_guest": 56}}, "0": {"nearest_atoms_Å": {"O": [1.97, 1.97, 2.87], "Dy": [2.5]}, "largest_move_of_a_host_atom_Å": 0.43, "the_cell's_moment_μB": 0, "highest_filled_orbital": {"eV": 1.02, "percent_on_the_guest": 56}, "lowest_empty_orbital": {"eV": 4.68, "percent_on_the_guest": 17}}, "-2": {"nearest_atoms_Å": {"Dy": [2.53, 2.63, 2.7, 3.06], "O": [2.54, 2.82, 2.95, 3.1]}, "largest_move_of_a_host_atom_Å": 3.42, "the_cell's_moment_μB": 0, "highest_filled_orbital": {"eV": 1.56, "percent_on_the_guest": 44}, "lowest_empty_orbital": {"eV": 4.56, "percent_on_the_guest": 19}}}}, "HSE06": {"moments_and_shares": "Hirshfeld's and Voronoi's, in our DFT code", "by_charge": {"+4": {"nearest_atoms_Å": {"O": [2.04, 2.04, 2.04, 2.04, 2.04, 2.04]}, "largest_move_of_a_host_atom_Å": 0.34, "the_cell's_moment_μB": 0, "highest_filled_orbital": {"eV": -0.17, "percent_on_the_guest": 0}, "lowest_empty_orbital": {"eV": 3.97, "percent_on_the_guest": 43}}, "+3": {"nearest_atoms_Å": {"O": [2.06, 2.06, 2.06, 2.06, 2.36, 2.36]}, "largest_move_of_a_host_atom_Å": 0.31, "the_cell's_moment_μB": 1, "moment_on_the_guest_μB": 0.51, "highest_filled_orbital": {"eV": 0.86, "percent_on_the_guest": 38}, "lowest_empty_orbital": {"eV": 3.29, "percent_on_the_guest": 48}}, "+2": {"nearest_atoms_Å": {"O": [2.06, 2.06, 2.06, 2.07]}, "largest_move_of_a_host_atom_Å": 0.3, "the_cell's_moment_μB": 0, "highest_filled_orbital": {"eV": 1.13, "percent_on_the_guest": 40}, "lowest_empty_orbital": {"eV": 4.73, "percent_on_the_guest": 48}}, "0": {"nearest_atoms_Å": {"O": [1.94, 1.95, 2.86], "Dy": [2.51]}, "largest_move_of_a_host_atom_Å": 0.42, "the_cell's_moment_μB": 0, "highest_filled_orbital": {"eV": 1.14, "percent_on_the_guest": 50}, "lowest_empty_orbital": {"eV": 5.64, "percent_on_the_guest": 19}}, "-2": {"nearest_atoms_Å": {"O": [2.47, 2.75, 2.95, 3.08], "Dy": [2.54, 2.64, 2.7]}, "largest_move_of_a_host_atom_Å": 3.4, "the_cell's_moment_μB": 0, "highest_filled_orbital": {"eV": 2.07, "percent_on_the_guest": 44}, "lowest_empty_orbital": {"eV": 5.51, "percent_on_the_guest": 22}}}}, "DD-RSH-CAM": {"moments_and_shares": "Hirshfeld's and Voronoi's, in our DFT code", "by_charge": {"+4": {"nearest_atoms_Å": {"O": [2.03, 2.03, 2.03, 2.03, 2.03, 2.03]}, "largest_move_of_a_host_atom_Å": 0.35, "the_cell's_moment_μB": 0, "highest_filled_orbital": {"eV": -0.17, "percent_on_the_guest": 0}, "lowest_empty_orbital": {"eV": 5.62, "percent_on_the_guest": 42}}, "+3": {"nearest_atoms_Å": {"O": [2.05, 2.05, 2.05, 2.05, 2.34, 2.34]}, "largest_move_of_a_host_atom_Å": 0.33, "the_cell's_moment_μB": 1, "moment_on_the_guest_μB": 0.53, "highest_filled_orbital": {"eV": 0.75, "percent_on_the_guest": 36}, "lowest_empty_orbital": {"eV": 5.01, "percent_on_the_guest": 48}}, "+2": {"nearest_atoms_Å": {"O": [2.05, 2.05, 2.05, 2.05]}, "largest_move_of_a_host_atom_Å": 0.32, "the_cell's_moment_μB": 0, "highest_filled_orbital": {"eV": 1.14, "percent_on_the_guest": 39}, "lowest_empty_orbital": {"eV": 6.48, "percent_on_the_guest": 45}}, "0": {"nearest_atoms_Å": {"O": [1.94, 1.94, 2.87], "Dy": [2.5]}, "largest_move_of_a_host_atom_Å": 0.43, "the_cell's_moment_μB": 0, "highest_filled_orbital": {"eV": 1.22, "percent_on_the_guest": 50}, "lowest_empty_orbital": {"eV": 7.0, "percent_on_the_guest": 19}}, "-2": {"nearest_atoms_Å": {"O": [2.48, 2.76, 2.95, 3.07], "Dy": [2.53, 2.64, 2.7]}, "largest_move_of_a_host_atom_Å": 3.41, "the_cell's_moment_μB": 0, "highest_filled_orbital": {"eV": 2.57, "percent_on_the_guest": 45}, "lowest_empty_orbital": {"eV": 6.87, "percent_on_the_guest": 22}}, "-3": {"nearest_atoms_Å": {"O": [2.38], "Dy": [2.48, 2.65, 2.66]}, "largest_move_of_a_host_atom_Å": 3.71, "the_cell's_moment_μB": 1, "moment_on_the_guest_μB": 0.18, "highest_filled_orbital": {"eV": 5.01, "percent_on_the_guest": 25}, "lowest_empty_orbital": {"eV": 6.85, "percent_on_the_guest": 18}}}}}, "structure": {"host": {"relaxed_in": "r²SCAN", "relaxed_by": "VASP 6.6.1", "cell": {"a": 10.599}, "sites": [["Dy", "8a", 0, 0, 0], ["Dy", "24d", 0.2823, 0, 0.25], ["O", "48e", 0.0986, 0.1412, 0.6295]], "starting_structure": "a calculated one from the Materials Project"}, "defect_in_r²SCAN": {"supercell_vectors_Å": [[0.0, 0.0, -10.599], [0.0, 10.599, 0.0], [10.599, 0.0, 0.0]], "the_16_nearest_atoms_from_the_guest_by_charge_Å": {"+4": [["O", 1.37, 0.96, 1.21], ["O", 1.21, -1.38, -0.96], ["O", 0.96, 1.21, -1.38], ["O", -1.38, -0.96, -1.21], ["O", -0.97, -1.21, 1.38], ["O", -1.21, 1.38, 0.97], ["Dy", -0.3, -2.89, -0.02], ["Dy", 2.89, 0.02, -0.3], ["Dy", 0.02, -0.3, -2.89], ["Dy", 0.31, 2.89, 0.02], ["Dy", -2.89, -0.02, 0.3], ["Dy", -0.02, 0.3, 2.89], ["O", 3.74, -1.14, 1.31], ["O", 1.31, -3.74, 1.14], ["O", -3.74, 1.14, -1.31], ["O", -1.31, 3.74, -1.14]], "+3": [["O", -1.18, 1.39, 1.0], ["O", 1.18, -1.39, -1.0], ["O", 0.99, 1.21, -1.38], ["O", -0.99, -1.21, 1.38], ["O", -1.59, -1.17, -1.33], ["O", 1.59, 1.17, 1.33], ["Dy", 2.84, 0.04, -0.28], ["Dy", -2.84, -0.04, 0.28], ["Dy", 0.05, 0.34, 2.84], ["Dy", -0.05, -0.34, -2.84], ["Dy", 0.34, 2.86, 0.04], ["Dy", -0.34, -2.86, -0.04], ["O", -1.29, 3.72, -1.13], ["O", 1.29, -3.72, 1.13], ["O", -1.15, 1.29, -3.73], ["O", 1.15, -1.29, 3.73]], "+2": [["O", -1.14, 1.41, 1.01], ["O", 1.15, -1.41, -1.01], ["O", 1.01, 1.2, -1.37], ["O", -1.0, -1.19, 1.38], ["O", -1.8, -1.3, -1.4], ["O", 1.8, 1.3, 1.41], ["Dy", -0.14, -0.39, -2.78], ["Dy", 0.15, 0.39, 2.78], ["Dy", -2.81, -0.07, 0.23], ["Dy", 2.81, 0.08, -0.23], ["Dy", -0.4, -2.83, -0.07], ["Dy", 0.4, 2.83, 0.08], ["O", -1.26, 3.69, -1.12], ["O", 1.27, -3.69, 1.12], ["O", -1.16, 1.27, -3.72], ["O", 1.17, -1.27, 3.72]], "0": [["O", 0.33, -1.32, -1.42], ["O", 0.33, 1.32, 1.42], ["Dy", 2.5, 0.0, 0.0], ["O", -2.02, -1.55, 1.31], ["O", -2.02, 1.55, -1.31], ["Dy", -0.99, -0.03, -2.73], ["Dy", -0.99, 0.03, 2.74], ["Dy", -0.98, 2.75, 0.33], ["Dy", -0.98, -2.75, -0.34], ["Dy", -3.22, 0.0, 0.0], ["O", -2.48, 1.39, 1.62], ["O", -2.48, -1.4, -1.62], ["O", 2.99, -1.39, 1.65], ["O", 2.99, 1.39, -1.66], ["O", 3.38, 1.53, 1.31], ["O", 3.38, -1.54, -1.31]], "-2": [["Dy", -2.33, 0.73, 0.66], ["O", -0.52, 1.72, 1.8], ["Dy", 1.15, 0.59, -2.28], ["Dy", 1.26, -2.37, 0.34], ["O", 2.02, -0.77, 1.81], ["O", 2.62, -0.82, -1.09], ["Dy", -1.59, -1.67, -2.02], ["O", 2.1, 2.13, -0.82], ["Dy", 0.95, 0.59, 3.17], ["Dy", 3.28, 0.61, 0.52], ["Dy", 0.94, 3.18, 0.84], ["O", -3.26, -0.85, -0.71], ["O", -0.44, -3.35, -1.06], ["O", -0.05, -0.9, -3.47], ["O", -0.18, -3.22, 1.81], ["O", -2.91, 2.04, -1.07]]}}}, "notes": {"on all the methods": ["Charges from +4 to −4 were calculated, in a supercell of 80 atoms whose images lie 10.6 Å apart. There, at one mean-value k-point, away from Γ, VASP relaxed 261 defect structures with PBEsol, and then, with r²SCAN, the best at each charge that the defect held. A relaxation stops, often at its first step in the second functional, once it is predicted to gain under 4 meV more in the first or 8 meV in the second (16 after its first step), and that gain is counted. One that runs out of steps may have up to 50 meV left. The size correction (after Kumagai and Oba) uses a static permittivity of 12.7. Of the structures in PBEsol, 204 began from random places, at charges of +4, +3, +2, +1, 0, −1, −2, −3 and −4, and one of these came to no usable end. An earlier best structure at each such charge was also relaxed further in PBEsol, towards a tolerance of 0.2 meV. Where PBEsol left other forms near the best there, the lowest few were relaxed in r²SCAN too. Last, twelve in PBEsol began from the best structure of a nearby charge. That stage, with its finds carried to nearby charges, lowered the first supercell's own state by 0.19 eV at +1, 0.83 eV at −1, 2.09 eV at −2, 2.07 eV at −3 and 2.36 eV at −4.", "No charge more positive than +4 was calculated, though it may reach one, so a level may be missing, and the formation energy too high.", "Only its likeliest places and some random ones were calculated, so a lower one may have been missed.", "A guest that takes a host atom's site, and leaves that atom between the others, can count as this defect too, but the search often misses such forms. The values aren't compared with those of the two as separate defects, which may cost less.", "Only the nearest neighbours are listed, so longer bonds may be left out.", "Every value leaves out spin–orbit coupling, which in r²SCAN narrows the host's gap by 0.02 eV (0%). It is strong in the 5d shell of Pt, so any level or spin that involves that shell is less sure.", "The host was relaxed with its symmetry kept. On a coarser k-mesh that both codes took, VASP's gap with the supercell's PAW files differs from our DFT code's in HSE06 by +0.041 eV (+0.7%), and in DD-RSH-CAM by +0.044 eV (+0.7%). The conduction-band bottom is set by our DFT code's gap, so depths below it from VASP's cells would change by as much against VASP's own.", "DD-RSH-CAM's share of exact exchange comes from the electronic permittivity in r²SCAN, and wasn't made self-consistent. Fitted to the screening in the random-phase approximation on r²SCAN's bands, its inverse range is 1.41 Å⁻¹.", "The search can still miss a lower structure. In 91 settled defects of a random sample, twelve further random starting structures at each charge that they held lowered the least energy at some Fermi level by over 0.1 eV in 11, in r²SCAN's first supercell. The median of those falls was 0.4 eV (17% of the gap), and the largest 1.9 eV. Counting unstable charges too, 27 of 424 states fell by over 0.1 eV. This record's search had one more round than was tested there, and how often that still misses a structure wasn't measured.", "Our DFT code ran the hybrids, and any G₀W₀, on VASP's lattice, where its own r²SCAN has this crystal under a pressure of 3.3 GPa. ", "At a charge of +1, the search's last stage replaced its earlier state, for a gain of under 0.5 eV. That earlier state could still be the lower in a larger supercell or a hybrid.", "To scale any error here, 0.1 eV is 1.8% of this crystal's gap in HSE06. The tests and other runs of ours that the methods' notes cite mostly used earlier builds of the programs."], "on r²SCAN": ["Aligned by the mean electrostatic potential, HSE06's valence-band top lies 0.75 eV below r²SCAN's, and its conduction-band bottom 0.18 eV above r²SCAN's, whose gap is 4.52 eV with the supercell's settings. The 4f electrons of Dy are held in the core, so any band edge, level or trapping that they would bring is left out. Unless it is said below, a deep level stays put while those edges move, so its depth changes by that edge's shift.", "With r²SCAN, VASP also relaxed the states that are stable or nearly so in a larger supercell, of 160 atoms whose images lie 15.0 Å apart, and corrected them likewise. That changed their energies by +0.16 eV at +4, +0.05 eV at +3, +0.01 eV at +2, −0.01 eV at +1, −0.04 eV at 0, −0.04 eV at −1, −0.01 eV at −2 and −0.17 eV at −3. The results include those changes, while the structures and the relaxation that follows a capture are the first cell's. Any other charge takes the change of the nearest one that was repeated. Counting from the valence-band top, the first cell alone gave (+4/+3) at 1.53 eV; (+3/+2) at 1.61 eV; (+2/0) at 2.41 eV; (0/−2) at 3.80 eV. A still larger cell might move (+4/+3) by up to as much again, either way.", "The level (+2/0) takes more than one electron at once (negative U), and there the charge +1 lies 0.30 eV higher. The level (0/−2) takes more than one electron at once (negative U), and there the charge −1 lies 0.59 eV higher.", "At a charge of +4, it has 6 O at 2.07 Å. At a charge of +3, with one unpaired electron and 85% of the atoms' spin on one Pt and two O, it has 6 O at 2.08 to 2.38 Å. At a charge of +2, it has 4 O at 2.08 Å. At a charge of 0, it has 2 O at 1.97 Å. At a charge of −2, it has 4 Dy at 2.53 to 3.06 Å and 3 O at 2.54 to 2.95 Å, and one O atom has moved 3.4 Å off its site.", "At a charge of −4 it or the atoms near it can rearrange, but the best such structure that was found misses being stable by 0.47 eV where it comes nearest: it has 3 Dy at 2.44 to 2.68 Å and 1 O at 2.47 Å, and one O atom has moved 3.7 Å away from it.", "At a charge of +2 the defect can capture an electron from the conduction-band bottom, which frees 2.77 eV. The atoms then rearrange, by 48.1 amu^½ Å in mass-weighted distance, and give 1.66 eV to phonons, so the emission peaks at 1.11 eV. Of that relaxation, 0.29 eV is the correction for the cell's size, mostly for the ions' polarisation beyond it. The motion and its forces are only those within the cell. An atom moves by 1.5 Å or more, even to the nearest copy of the final structure. Any error in HSE06's gap passes into these energies. So this capture's relaxation probably includes a step from one well to another, which one pair of parabolas doesn't describe, and no phonon energy, Huang–Rhys factor, barrier or width is given. This capture is at the level (+2/+1), 2.68 eV above the valence-band top and 2.77 eV below the conduction-band bottom. That isn't among the levels above, since the state at a charge of +1 misses being stable by 0.30 eV where it comes nearest. In that state, with one unpaired electron and 52% of the atoms' spin on one Pt, it has 3 O at 2.02 to 2.24 Å. This isn't the light of a transition within Pt's own d or f shells, which wasn't calculated. In our tests of an earlier version of this method in GaN, emission peaks were 0.15 to 0.9 eV too low, or 4 to 26% of its gap.", "Where Pt has a partly filled d or f shell, its levels are less sure, since r²SCAN misplaces such a shell.", "With the Fermi level less than 0.99 eV above the valence-band top its energy is below zero, so it would form until it had pushed the Fermi level back.", "The size correction reaches 2.8 eV in the first supercell, so the energy at a charge of +4 and +3 is less sure. The charge +3 is stable by only 0.08 eV, which is within this method's error, so it may not be stable at all. HSE06 often makes so wide a gap too narrow, by a few tenths of an eV or, in the widest, by over 2 eV, so levels may lie further from one edge or both than is given, and one just inside the true gap may be missed. The edges' error also passes into the formation energies of charged states, and of those with a shallow or localised carrier.", "The chemical potentials rest on energies at 0 K in r²SCAN, by our DFT code, of the elements, the host and any competing phases, each relaxed within its symmetry and searched for lower magnetic states in small cells. Those phases were picked from lists of known and predicted crystals by earlier calculations and learned potentials' estimates, so one may have been missed. Unmeasured cells that seem to be only the host with a little of the guest weren't counted.", "In our DFT code's runs too the 4f electrons of Dy were held in the core, which can put a potential that is counted from the metal some tenths of an eV off."], "on HSE06": ["Our DFT code then relaxed the perfect cell and ten of the defect's structures in HSE06, on the same lattice. The perfect cell's atoms hardly moved. The valence-band top and the gap of 5.46 eV are HSE06's by our DFT code for the crystal's own cell, whose atoms were relaxed likewise, but on a k-mesh and with its symmetry kept. That widened the gap by 0.01 eV. The 4f electrons of Dy are held in the core, so any band edge, level or trapping that they would bring is left out.", "At each structure's end our DFT code searched for a lower electronic state, with the net spin free. The atoms were held in that search, so it can miss a state that is lower only once they have moved. For the states that count it found none more than 0.03 eV lower.", "With r²SCAN, VASP also relaxed the states that are stable or nearly so in a larger supercell, of 160 atoms whose images lie 15.0 Å apart, and corrected them likewise. That changed their energies by +0.16 eV at +4, +0.05 eV at +3, +0.01 eV at +2, −0.01 eV at +1, −0.04 eV at 0, −0.04 eV at −1, −0.01 eV at −2 and −0.17 eV at −3. HSE06 wasn't run in that cell, and its energies at those charges are given the same changes. A still larger cell might move a level by up to as much again, either way. Any other charge takes the change of the nearest one that was repeated.", "As the Fermi level rises through the gap, the defect's charge goes from +4 to +3, then +2, then 0, then −2. (+4/+3) lies 1.42 eV above the valence-band top and 4.04 eV below the conduction-band bottom. (+3/+2) lies 1.44 eV above the valence-band top and 4.03 eV below the conduction-band bottom. (+2/0) lies 2.46 eV above the valence-band top and 3.00 eV below the conduction-band bottom. It takes more than one electron at once (negative U), and there the charge +1 lies 0.34 eV higher. (0/−2) lies 3.95 eV above the valence-band top and 1.51 eV below the conduction-band bottom. It takes more than one electron at once (negative U), and there the charge −1 lies 0.69 eV higher.", "Counting from the valence-band top, the study from r²SCAN's energies, in HSE06's gap of 5.45 eV on r²SCAN's structure, has (+4/+3) at 1.42 eV; (+3/+2) at 1.58 eV; (+2/0) at 2.38 eV; (0/−2) at 3.82 eV.", "At a charge of +4, it has 6 O at 2.04 Å. At a charge of +3, with one unpaired electron and 91% of the atoms' spin on one Pt and two O, it has 6 O at 2.06 to 2.36 Å. At a charge of +2, it has 4 O at 2.06 Å. At a charge of 0, it has 2 O at 1.94 Å. At a charge of −2, it has 3 O at 2.47 to 2.95 Å and 3 Dy at 2.54 to 2.70 Å, and one O atom has moved 3.4 Å off its site.", "At a charge of −4 it can rearrange, but the best such structure that was found misses being stable by 0.43 eV where it comes nearest: it has 1 O at 2.41 Å and 3 Dy at 2.45 to 2.69 Å, and one O atom has moved 3.7 Å away from it.", "The defect's own relaxation in HSE06 gained 0.05 eV at +4, 0.02 eV at +3, 0.02 eV at +2, 0.02 eV at +1, 0.01 eV at 0, 0.02 eV at −1, 0.03 eV at −2, 0.02 eV at −3 and 0.03 eV at −4.", "The following capture's numbers are only for information, and aren't settled, since one of its two states isn't counted as stable. At a charge of +1 the defect can capture a hole from the valence-band top, which frees 2.80 eV. The atoms then rearrange, by 48.2 amu^½ Å in mass-weighted distance, and give 1.96 eV to phonons, so the emission peaks at 0.84 eV. Of that relaxation, 0.35 eV is the correction for the cell's size, mostly for the ions' polarisation beyond it. The motion and its forces are only those within the cell. An atom moves by 1.5 Å or more, even to the nearest copy of the final structure. By the forces that set off that motion, the phonons' mean energy is 39 meV, and so the Huang–Rhys factor is 50. That makes the band 0.65 eV wide at half its height in the cold, and 0.81 eV at 300 K. The two states' parabolas cross 0.09 eV up, which is the classical barrier to capture without light. Any error in HSE06's gap passes into these energies. This capture is at the level (+2/+1), 2.80 eV above the valence-band top and 2.66 eV below the conduction-band bottom. That isn't among the levels above, since the state at a charge of +1 misses being stable by 0.34 eV where it comes nearest. In that state, with one unpaired electron and 54% of the atoms' spin on one Pt, it has 3 O at 1.99 to 2.22 Å.", "Where Pt has a partly filled d or f shell, its levels are less sure, since its starting structures and spins come from semilocal functionals, and a hybrid too can misplace such a shell.", "The charge +3 is stable by only 0.01 eV, which is within this method's error, so it may not be stable at all. HSE06 often makes so wide a gap too narrow, by a few tenths of an eV or, in the widest, by over 2 eV, so levels may lie further from one edge or both than is given, and one just inside the true gap may be missed."], "on DD-RSH-CAM": ["Our DFT code then relaxed the perfect cell and ten of the defect's structures in DD-RSH-CAM, on the same lattice. The perfect cell's atoms hardly moved. The valence-band top and the gap of 6.73 eV are DD-RSH-CAM's by our DFT code for the crystal's own cell, whose atoms were relaxed likewise, but on a k-mesh and with its symmetry kept. That narrowed the gap by 0.01 eV. The 4f electrons of Dy are held in the core, so any band edge, level or trapping that they would bring is left out. DD-RSH-CAM's share of exact exchange falls from 100% at short range to 25% at long range, which is the inverse of the crystal's electronic permittivity, and is half way between at 0.3 Å.", "At each structure's end our DFT code searched for a lower electronic state, with the net spin free. The atoms were held in that search, so it can miss a state that is lower only once they have moved. For the states that count it found none more than 0.03 eV lower.", "With r²SCAN, VASP also relaxed the states that are stable or nearly so in a larger supercell, of 160 atoms whose images lie 15.0 Å apart, and corrected them likewise. That changed their energies by +0.16 eV at +4, +0.05 eV at +3, +0.01 eV at +2, −0.01 eV at +1, −0.04 eV at 0, −0.04 eV at −1, −0.01 eV at −2 and −0.17 eV at −3. DD-RSH-CAM wasn't run in that cell, and its energies at those charges are given the same changes. A still larger cell might move a level by up to as much again, either way. Any other charge takes the change of the nearest one that was repeated.", "As the Fermi level rises through the gap, the defect's charge goes from +4 to +3, then +2, then 0, then −2, then −3. (+4/+3) lies 2.26 eV above the valence-band top and 4.47 eV below the conduction-band bottom. (+3/+2) lies 2.30 eV above the valence-band top and 4.43 eV below the conduction-band bottom. (+2/0) lies 3.40 eV above the valence-band top and 3.32 eV below the conduction-band bottom. It takes more than one electron at once (negative U), and there the charge +1 lies 0.33 eV higher. (0/−2) lies 4.94 eV above the valence-band top and 1.79 eV below the conduction-band bottom. It takes more than one electron at once (negative U), and there the charge −1 lies 0.68 eV higher. (−2/−3) lies 6.50 eV above the valence-band top and 0.22 eV below the conduction-band bottom.", "Counting from the valence-band top, the study from r²SCAN's energies, in HSE06's gap of 5.5 eV, has (+4/+3) at 1.42 eV; (+3/+2) at 1.58 eV; (+2/0) at 2.38 eV; (0/−2) at 3.82 eV. That puts (+4/+3) 4.03 eV, (+3/+2) 3.88 eV, (+2/0) 3.07 eV and (0/−2) 1.63 eV below HSE06's conduction-band bottom.", "At a charge of +4, it has 6 O at 2.03 Å. At a charge of +3, with one unpaired electron and 91% of the atoms' spin on one Pt and two O, it has 6 O at 2.05 to 2.34 Å. At a charge of +2, it has 4 O at 2.05 Å. At a charge of 0, it has 2 O at 1.94 Å. At a charge of −2, it has 3 O at 2.48 to 2.95 Å and 3 Dy at 2.53 to 2.70 Å, and one O atom has moved 3.4 Å off its site.", "At a charge of −4 it can rearrange, but the best such structure that was found misses being stable by 0.12 eV where it comes nearest: it has 1 O at 2.42 Å and 3 Dy at 2.46 to 2.69 Å, and one O atom has moved 3.7 Å away from it.", "The defect's own relaxation in DD-RSH-CAM gained 0.12 eV at +4, 0.06 eV at +3, 0.04 eV at +2, 0.03 eV at +1, 0.03 eV at 0, 0.02 eV at −1, 0.03 eV at −2, 0.02 eV at −3 and 0.03 eV at −4.", "The following capture's numbers are only for information, and aren't settled, since one of its two states isn't counted as stable. At a charge of +1 the defect can capture an electron from the conduction-band bottom, which frees 3.66 eV. Its luminescence isn't settled, since in one parabola the forces would account for under half of the relaxation within the cell (as where a bond forms or breaks, or more rarely where one k-point sets the two states' unlike orientations apart in energy), so these numbers are only for information. The atoms then move, by 14.4 amu^½ Å in mass-weighted distance, and give 1.76 eV to phonons, so the emission peaks at 1.89 eV. Of that relaxation, 0.33 eV is the correction for the cell's size, mostly for the ions' polarisation beyond it. The motion and its forces are only those within the cell. Any error in DD-RSH-CAM's gap passes into these energies. So this capture's relaxation probably includes a step from one well to another, which one pair of parabolas doesn't describe, and no phonon energy, Huang–Rhys factor, barrier or width is given. This capture is at the level (+1/0), 3.07 eV above the valence-band top and 3.66 eV below the conduction-band bottom. That isn't among the levels above, since the state at a charge of +1 misses being stable by 0.33 eV where it comes nearest. In that state, with one unpaired electron and 57% of the atoms' spin on one Pt, it has 3 O at 1.99 to 2.21 Å.", "Where Pt has a partly filled d or f shell, its levels are less sure, since its starting structures and spins come from semilocal functionals, and a hybrid too can misplace such a shell. That near the conduction-band bottom, and at so high a charge, (−2/−3) may not lie in the gap at all, given the error of the correction for the cell's size.", "The charge +3 is stable by only 0.02 eV, which is within this method's error, so it may not be stable at all. In our tests on oxides of Zn, Cd or main-group metals, DD-RSH-CAM's gap was usually wider than the measured one, in nine of them by 0.7 eV on average. So this gap may be too wide, and levels may lie nearer one edge or both than is given."]}, "run_times": ["HSE06 single point, with a search for lower states, in our DFT code, 2 runs (80 to 81 atoms): 205 to 390 s each on 8 vCPUs (AMD EPYC).", "HSE06 relaxation, with a search for lower states, in our DFT code, 12 runs (80 to 81 atoms): 262 to 4,565 s each on 8 vCPUs (AMD EPYC, Intel Xeon).", "HSE06 band edges of the host in our DFT code (40 atoms): 62 s on 16 vCPUs (AMD EPYC).", "HSE06 relaxation of the host's own cell in our DFT code (40 atoms): 125 s on 8 vCPUs (AMD EPYC).", "HSE06 band edges of the host in our DFT code (40 atoms): 200 s on 8 vCPUs (Intel Xeon).", "DD-RSH-CAM single point, with a search for lower states, in our DFT code, 2 runs (80 to 81 atoms): 360 to 574 s each on 8 vCPUs (AMD EPYC).", "DD-RSH-CAM relaxation, with a search for lower states, in our DFT code, 12 runs (80 to 81 atoms): 232 to 8,167 s each on 8 vCPUs (AMD EPYC, Intel Xeon).", "DD-RSH-CAM band edges of the host in our DFT code (40 atoms): 78 s on 16 vCPUs (AMD EPYC).", "DD-RSH-CAM relaxation of the host's own cell in our DFT code (40 atoms): 244 s on 8 vCPUs (AMD EPYC).", "DD-RSH-CAM band edges of the host in our DFT code (40 atoms): 572 s on 8 vCPUs (Intel Xeon).", "HSE06 single point of a reference in our DFT code (1 atoms): 17 s on 8 vCPUs (AMD EPYC).", "r²SCAN single point, with a search for lower states, in our DFT code, 6 runs (80 to 81 atoms): 73 to 179 s each on 8 vCPUs (AMD EPYC, Intel Xeon).", "r²SCAN single point of a reference in our DFT code (1 atoms): 3 s on 8 vCPUs (AMD EPYC).", "G₀W₀ of the host in our DFT code (40 atoms): 50 s on 16 vCPUs (AMD EPYC).", "G₀W₀ of a doped supercell in our DFT code, 4 runs (81 atoms): 90 to 397 s each on 16 vCPUs (AMD EPYC, Intel Xeon)."]}